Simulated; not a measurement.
{"formula": "InSbSe", "space_group": "Pm", "property": "point defect", "of": {"defect": "Cl on Se's site", "site": ["Se", "1b", 0.0806, 0.5, 0.8069]}, "method": {"name": "r²SCAN+rVV10 supercell at one k-point, searched from several starting structures in PBEsol, corrected for its size, and set against HSE06's band edges", "program": "VASP 6.6.1, with our DFT code for the band edges and the permittivity, and pydefect 0.10.1 for the correction", "known_error": "Twenty donors' levels were 0.15 eV from measured ones on average, but the seven deeper than 0.1 eV were 0.4 off and the worst 1.4; formation energies were 0.5 eV off for Schottky and Frenkel pairs, nearly all in halides, and a like calculation of neutral oxygen vacancies was 0.8 eV off."}, "notes": ["Charges from +1 to −1 were calculated, in a supercell of 48 atoms whose images lie 11.8 Å apart. There, at one mean-value k-point, away from Γ, VASP relaxed twelve defect structures with PBEsol, and then, with r²SCAN+rVV10, the best at each charge that the defect held. A relaxation stops, often at its first step in the second functional, once it is predicted to gain under 4 meV more in the first or 8 meV in the second, and that gain is counted. One that runs out of steps may have up to 50 meV left. The size correction (after Kumagai and Oba) uses a static permittivity of 8.3 to 11.6 by axis. Of two sites it is on the one that is lowest at a charge of +1, by 0.00 eV in PBEsol. Its other charges were started only there, and on another site its levels may differ.", "Cl₂ is taken as no richer than at 1000 K and 1 bar, and all else is at 0 K.", "Only the nearest neighbours are listed, so longer bonds may be left out.", "The remaining notes are on the crystal's structure and ground state.", "Without spin–orbit coupling, a narrow gap in r²SCAN+rVV10 of a compound of Sb, Te, Hg or Tl can be too wide as well as too narrow."], "structure": {"cell": {"a": 6.799, "b": 4.072, "c": 7.56, "beta": 106.9}, "sites": [["In", "1a", 0, 0, 0], ["In", "1b", 0.4662, 0.5, 0.0224], ["Sb", "1a", 0.2002, 0, 0.3854], ["Sb", "1b", 0.4986, 0.5, 0.401], ["Se", "1a", 0.5966, 0, 0.864], ["Se", "1b", 0.0806, 0.5, 0.8069]], "relaxed_in": "r²SCAN+rVV10", "starting_structure": "a calculated one from the Alexandria database"}, "values": {"host_band_gap_eV": 1.36, "stable_charges": [1, -1], "transition_levels": [{"charges": "+1/-1", "above_valence_band_eV": 1.01, "below_conduction_band_eV": 0.35}], "formation_energy_with_fermi_level_at_valence_band_top_eV": {"+1": 0.16, "0": 1.4, "-1": 2.18}, "formation_energy_with_fermi_level_in_mid_gap_eV": 0.84, "growth_for_these_energies": {"favours_the_defect": "most", "chemical_potentials_from_elements_at_0_K_eV": {"Cl": -1.82, "Se": -0.91}, "in_equilibrium_with": ["the phases into which the crystal would decompose, in its place", "elemental Sb", "solid InSe from the Materials Project", "solid InSb from the Materials Project", "solid InSeCl from Alexandria"]}, "capture_of_a_carrier": {"charge_before": -1, "captures": "hole", "zero_phonon_line_eV": 0.78, "relaxation_energy_eV": 0.48, "mean_phonon_energy_meV": 11, "huang_rhys_factor": 43.1, "classical_barrier_to_nonradiative_capture_eV": 0.04, "emission_peak_if_radiative_eV": null, "emission_width_at_300_K_eV": null}}, "ground_state": {"method": "r²SCAN+rVV10", "program": "our DFT code", "energy_above_hull_meV_per_atom": 29, "magnetic_order": "none"}, "notes_on_the_results": {"notes": ["Aligned by the mean electrostatic potential, HSE06's valence-band top lies 0.15 eV below r²SCAN+rVV10's, and its conduction-band bottom 0.16 eV above r²SCAN+rVV10's, whose gap is 1.05 eV with the supercell's settings. These values leave out spin–orbit coupling, which narrows the ground state's gap by 0.03 eV. Unless it is said below, a deep level stays put while those edges move, so its depth changes by that edge's shift.", "The level (+1/−1) takes more than one electron at once (negative U), and there the charge 0 lies 0.23 eV higher.", "At a charge of +1, it has 3 In at 2.70 Å, where Se had 3 In at 2.65 Å, and lies 0.4 Å off the site. At a charge of −1, it has 1 In at 2.50 Å, where Se had 3 In at 2.65 Å (of which 2 In are now 3.40 to 3.49 Å away), and lies 1.2 Å off the site.", "These energies put the crystal 29 meV per atom above its competing phases of other formulas, which is within the functional's error, so it is taken as level with them, which narrows the chemical potentials' range or fixes them.", "At a charge of −1 the defect can capture a hole from the valence-band top, which frees 0.78 eV. The atoms then move, by 10.1 amu^½ Å in mass-weighted distance, and give 0.48 eV to phonons, so the emission peaks at 0.29 eV. Of that relaxation, 0.04 eV is the correction for the cell's size, mostly for the ions' polarisation beyond it. The motion and its forces are only those within the cell. By the forces that set off that motion, the phonons' mean energy is 11 meV, and so the Huang–Rhys factor is 43. That makes the band 0.17 eV wide at half its height in the cold, and 0.38 eV at 300 K. The two states' parabolas cross 0.04 eV up, which is the classical barrier to capture without light. Any error in HSE06's gap passes into these energies. This capture is at the level (0/−1), 0.78 eV above the valence-band top and 0.58 eV below the conduction-band bottom. That isn't among the levels above, since the state at a charge of 0 misses being stable by 0.23 eV where it comes nearest. In that state, with one unpaired electron and 75% of the atoms' spin on two In, two Sb, one Cl and one Se, it has 3 In at 2.60 to 2.96 Å, where Se had 3 In at 2.65 Å, and lies 0.4 Å off the site. Stiff modes rule the phonons' mean energy, so the Huang–Rhys factor is a lower bound. By these energies so much of what the capture frees goes to phonons that it would hardly give light, so its peak and width are only for information. In our tests in GaN, this method's emission peaks were 0.15 to 0.9 eV too low."]}, "run_times": {"this_property": ["Our DFT code, r²SCAN single point, 2 runs (6 atoms): 9 s (50 k-points) and 12 s (200 k-points) on 4 vCPUs (AMD EPYC).", "Our DFT code, r²SCAN single point with band energies, 3 runs (6 atoms): from 7 s (96 k-points, bands at 4 k-points) to 22 s (50 k-points, bands at 103 k-points) on 4 vCPUs (AMD EPYC), summing to 37 s.", "Our DFT code, HSE06 single point with band energies (6 atoms, 80 k-points, bands at 5 k-points): 2.5 min on 16 vCPUs (Intel Xeon).", "Our DFT code, r²SCAN DFPT Γ-point phonons, permittivity and Born charges with their ground state (6 atoms, 120 k-points, further k-points of its own for the field's response): 2.1 min on 16 vCPUs (AMD EPYC).", "pydefect, finite-size charge corrections, 12 runs: 2 s each on 4 vCPUs (Intel Xeon), summing to 24 s.", "Its runs, timed or not, include those on the perfect crystal, and any on an element, but not those behind its hull of competing phases."]}}